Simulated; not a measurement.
{"formula": "Sr2Pb2CuFeO6", "space_group": "Pnc2", "property": "refractive index and optical absorption", "method": {"name": "r²SCAN+U by independent particles, moved to HSE06's gap, without excitons, local fields, phonons or spin–orbit coupling", "program": "dft", "known_error": "We have no test on magnets, and in our tests on 54 other crystals with direct gaps over 1.2 eV, it missed the refractive index measured below the gap by 3% on average."}, "notes": ["In a magnet one shift for all transitions is crude, and those within an ion's own shell, which colour many such crystals, are missing. If p, d or f levels of Pb form a band edge, spin–orbit coupling mixes them, which can brighten a weak or forbidden transition, though not one that parity forbids.", "Spin–orbit coupling, which is left out, narrows the band gap by an estimated 0.12 eV, and may move the onsets by as much.", "The onsets share the error of HSE06's gap. In our tests on 44 magnetic insulators of 3d metals, HSE06 missed the measured gap, mostly an edge of absorption, by 0.7 eV on average, and was usually too wide.", "The remaining notes are on the crystal's structure and ground state.", "r²SCAN binds monovalent Cu in oxides too weakly against divalent Cu and the metal, by about 0.1 eV for each Cu atom in our test against measurement. So it makes Cu₂O unstable against CuO and Cu, though the real one is stable.", "In our tests on oxides, the gap in r²SCAN with a U missed measured ones by 0.5 eV on average, and was about as often too wide as too narrow.", "With spin–orbit coupling a gap in r²SCAN+U is usually too narrow, so it needn't be nearer the real one than the gap without.", "r²SCAN+U can choose the wrong magnetic order, or give one to a crystal that really has none."], "caution": "The crystal's structure or ground state is in some doubt; see the notes after the results.", "values": {"refractive_index_at_long_wavelengths": 2.37, "electronic_permittivity": 5.64, "refractive_index_at_589_nm": 2.56, "refractive_index_at_589_nm_by_polarisation": {"along a": 2.66, "along b": 2.5, "along c": 2.53}, "birefringence_at_long_wavelengths": 0.113, "birefringence_at_589_nm": 0.157, "abbe_number": null, "onset_of_direct_absorption_at_1_per_μm_eV": 2.77, "onset_above_band_gap_eV": 0.43, "onset_of_direct_absorption_at_10_per_μm_eV": 3.25, "direct_absorption_at_589_nm_per_μm": 0, "efficiency_of_an_ideal_solar_cell_0.5_μm_thick_by_direct_absorption_percent": 6.2}, "structure": {"cell": {"a": 12.217, "b": 5.567, "c": 5.482}, "sites": [["Sr", "4c", 0.3577, -0.0005, 0], ["Pb", "4c", 0.1461, 0.0118, 0.4881], ["Cu", "2a", 0, 0, 0.0276], ["Fe", "2b", 0.5, 0, 0.4991], ["O", "4c", 0.1463, 0.0785, 0.0463], ["O", "4c", 0.3226, -0.0085, 0.4992], ["O", "4c", 0.4981, 0.2499, 0.2489]], "relaxed_in": "r²SCAN+U (U = 2.5 eV on Fe)", "starting_structure": "a measured one from the Crystallography Open Database"}, "ground_state": {"method": "r²SCAN+U", "program": "dft", "energy_above_hull_meV_per_atom": 5, "magnetic_order": "antiferromagnetic"}, "notes_on_the_results": {"notes": ["Every transition is moved up by 0.59 eV, which makes the least direct gap 2.75 eV, as in HSE06. The band gap in HSE06 is 2.33 eV, and without phonons nothing is absorbed between the two.", "The transition across r²SCAN+U's least direct gap is weak: its Kane energy 2|p|²/m is 0.29 eV, as a mean over polarisations (0.62 along a, 0.24 along b and 0.00 along c). That is summed over the 2 transitions within about 0.03 eV of the lowest. The first transition at that point whose mean Kane energy is 1 eV or more lies 0.40 eV higher.", "The polarisations' onsets lie close together: their spread, from where one reaches 1 per μm to where all do, is 0.03 eV.", "Up to 10 eV, the mean ε₂, smoothed by 0.1 eV, has a peak of 7.6 at 4.2 eV.", "The mean index rises by 0.1982 from 656 to 486 nm, for an Abbe number of 7.9, which doesn't count, since the crystal absorbs at or near those wavelengths.", "Sunlight (AM1.5G) offers 8.4 mA/cm² above the band gap of 2.33 eV, of which a film 500 nm thick on a mirror, with no reflection at its front, absorbs 3.3 by direct transitions. With only the radiative loss of a perfect absorber with that gap, a film's efficiency would be 6.2%. With so indirect a gap a real film also absorbs with a phonon's help, as silicon does, and could be far more efficient.", "The remaining notes are on the crystal's structure and ground state.", "The ground state's band edges weren't searched for again with spin–orbit coupling, so its gap with that may be too wide."]}, "run_times": {"this_property": ["HSE06 single point with band energies (48 atoms, 12 k-points, bands at 7 k-points, spin-polarised): 2.6 min on 32 vCPUs (AMD EPYC).", "r²SCAN+U single point with independent-particle optics (48 atoms, 50 k-points, 452 bands, k·p interpolation between the k-points, spin-polarised): 7.0 min on 16 vCPUs (AMD EPYC).", "r²SCAN+U single point with independent-particle optics (48 atoms, 50 k-points, 1 k-point for the optics, 130 empty bands, spin-polarised): 4.5 min on 16 vCPUs (AMD EPYC).", "Together these used 4.5 vCPU-hours."]}}